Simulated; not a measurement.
{"title": "Next cycle's ligand exchange, on α-cristobalite SiO₂(101) with 4.9 single silanols per nm²: first AlMe₃ monomer binds at O–H and loses Me as CH₄; then H₂O replaces the grafted group's Me with OH, releasing CH₄ (twice); and in this step HfCl₄ binds at the grafted group's O–H and loses Cl as HCl", "sort": "next cycle's ligand exchange", "process": "Steps of this sort occur in a precursor's half-cycle of atomic layer deposition. These molecules and this surface are one of many combinations that were calculated for comparison, and need not be a working process.", "equation": "Al–O–H* + HfCl₄ → Al–O–HfCl₃* + HCl", "notation": "A star marks what is bound to the surface. The atoms before a grafted atom count the surface's hydrogens that its ligands have taken, and it may be bonded to more. Me is methyl.", "surface": "α-cristobalite SiO₂(101) with 4.9 single silanols per nm², carrying the product of O–H* + AlMe₃ → O–AlMe₂* + CH₄, and then of O–AlMe₂* + H₂O → O–AlMe(OH)* + CH₄, and then of O–AlMe(OH)* + H₂O → O–Al(OH)₂* + CH₄. Its Al atom is bonded to one O and one OH of the face's own", "molecules": ["AlMe₃, trimethylaluminium (TMA)", "H₂O, water", "HfCl₄, hafnium tetrachloride", "HCl, hydrogen chloride"], "series": [{"series": "on α-cristobalite SiO₂(101) with 4.9 single silanols per nm²: first AlMe₃ monomer binds at O–H and loses Me as CH₄; then H₂O replaces the grafted group's Me with OH, releasing CH₄ (twice); and in this step MCl₄ binds at the grafted group's O–H and loses Cl as HCl", "what_changes": "the central atom M", "here": "Hf"}, {"series": "on α-cristobalite SiO₂(101) with 4.9 single silanols per nm²: first AlMe₃ monomer binds at O–H and loses Me as CH₄; then H₂O replaces the grafted group's Me with OH, releasing CH₄ (twice); and in this step HfL₄ binds at the grafted group's O–H and loses L as HL", "what_changes": "the ligand L", "here": "Cl"}, {"series": "on α-cristobalite SiO₂(101) with 4.9 single silanols per nm², at a grafted M–OH: HfCl₄ binds at O–H and loses Cl as HCl", "what_changes": "the hydroxide or amide that is grafted beneath", "here": "Al(OH)₂"}], "method": {"slab": "The slab was cut from the bulk crystal, with two sheets of tetrahedra. Its lowest layers are held at the bulk's places, and their cut bonds are capped with H. Its top was annealed with the learned potential PET-MAD-S 1.6, and r²SCAN+rVV10 then chose among several forms. The cell has r²SCAN+rVV10's own lattice constants. For this record DFT relaxed all but the 40 held atoms of the slab's 116 (AlSi₃₂H₁₇O₆₆), in a periodic cell of 12.86 by 12.86 Å at 99° (1.63 nm²) that is 27.5 Å high.", "dft": "Plane-wave PAW DFT in our DFT code, with a cutoff of 540 eV (around which the plane waves fade out), the Γ point alone, Gaussian smearing of 0.01 eV and a dipole correction. Each gas is one molecule in a box, at the same cutoff. Structures were converged on r²SCAN+rVV10's own forces, to 0.03 eV/Å unless a doubt says otherwise, by our optimiser, in which a learned potential only chooses the next point. Each energy is then a single point with a search for lower electronic states, magnetic ones included. The values in HSE06-D3(BJ), rev-vdW-DF2, RPBE and ωB97M-V are such single points on r²SCAN+rVV10's structures, and not those methods' own minima or saddles. RPBE has no dispersion term, so can put a state that dispersion binds, as it does a large adsorbed molecule, far too high.", "search": "Paths were searched with the potential PET-MAD (PET-MAD-S 1.6, learned from r²SCAN without spin), with D3(BJ) added. From 6 choices of reacting atoms it relaxed 224 poses with the bonds half made, tried to climb from 32 of them to saddles, and drove the bonds from 20 other starts, and found 42 paths, repeats included. The choices were of these sorts: at an OH bonded to one Al, with that group's own hydrogen; at an OH bonded to one Al, with the proton of a neighbour, an OH bonded to one Al. A second learned potential made 172 further searches for saddles and relaxed 200 poses of the adsorbed gas. The path that is given began as the second potential's proposal. 8 of the lowest paths were then tried in DFT. The record gives one that runs downhill from the gas if there is one, and otherwise the lowest, preferring those without side reactions. Each saddle has a negative curvature in DFT, and was followed down on both sides. A lower path, or another reaction altogether, may exist. Any barrier between the gas and the path's start wasn't searched for in DFT.", "zero_point_terms": "They are harmonic, from the vibrations of 8 atoms at and around the reacting bonds, with all the others held. Each is for r²SCAN+rVV10's own states, and needn't suit a method whose value is between others.", "warnings": "The optimiser's points go through the program's interface for dynamics, which can warn of a trajectory's energy whenever the search jumps to an unrelated structure. A real change of electronic state at a given structure shows against its single point, and is then listed as a doubt."}, "known_errors": ["This sort of step missed our check against measurements. Against 4 measured apparent activation energies, of silanes with silica's OH and of water with Al–CH₃, with zero-point terms added, r²SCAN+rVV10 was off by 0.27 eV on average (31% of their mean size), and too low in 2. On the same structures the error was 0.26 eV (30%) in HSE06-D3(BJ), 0.28 eV (33%) in rev-vdW-DF2, 0.48 eV (56%) in RPBE. Of 5 differences over 0.3 eV between those cases, r²SCAN+rVV10 had the right sign in 3, and was off by 0.45 eV (55%) on average. One reference was measured in supercritical CO₂, and one is our slope through two measured rates. No barrier of a metal precursor, or on a nitride, was checked. As a rough test of energies, one molecule's ligand exchanges in r²SCAN+rVV10 released this share of a whole cycle's measured heat, which includes the film's condensation: 72% for Al₂O₃.", "In 97 random steps of this kind, searched with one potential, a second search with twice the tries found a path more than 0.1 eV lower, or one with no barrier, in 16, where barriers averaged 0.9 eV. Three slower ones hadn't ended, and neither search can find a mechanism that wasn't among its routes.", "On our structures, mostly of non-metals, VASP's single points repeated 133 of r²SCAN+rVV10's barriers to 0.008 eV on average (1% of their mean size), and 159 reaction energies to 0.012 eV (1%). A finer k-mesh moved such values by under 0.01 eV on average (under 1%), and by 0.17 eV at most.", "Energies are electronic ones, extrapolated to no smearing, with no zero-point, thermal or entropy terms and no spin–orbit coupling. They hold for this slab and coverage, and the slab's size wasn't varied for this case."], "doubts": ["Some of these results are doubtful; see the notes after them."], "reacting_bonds": {"site_and_mechanism": "at an OH bonded to one Al, with that group's own hydrogen", "bonds_to_form": ["H113–Cl119", "Hf117–O112"], "bonds_to_break": ["O112–H113"], "bonds_free_to_break_or_stay": ["Hf117–Cl119"]}, "outcome": "One saddle was found on the path. The path's largest rise is from the adsorbed complex to the products apart.", "values": [{"quantity": "barrier", "definition": "The energy of the saddle less that of the adsorbed complex. The path itself starts 0.23 eV above the latter, and no barrier between those two was calculated.", "eV": {"r²SCAN+rVV10": 1.1, "HSE06-D3(BJ)": 1.12, "rev-vdW-DF2": 1.01, "RPBE": 0.93, "ωB97M-V": 1.06}, "agreement": "The slab's 4 methods with dispersion span 0.11 eV, or 10% of r²SCAN+rVV10's value.", "zero_point_term_to_add_eV": {"r²SCAN+rVV10": -0.1}}, {"quantity": "saddle's energy from the gas", "definition": "The energy of the saddle less that of the reactants apart. It's negative where the saddle lies below the gas's level.", "eV": {"r²SCAN+rVV10": -0.7, "HSE06-D3(BJ)": -0.71, "rev-vdW-DF2": -0.5, "RPBE": 0.56, "ωB97M-V": -0.77}, "agreement": "The slab's 4 methods with dispersion agree on the sign, and span 0.27 eV, or 39% of r²SCAN+rVV10's value. RPBE, without dispersion, has the opposite sign to r²SCAN+rVV10.", "zero_point_term_to_add_eV": {"r²SCAN+rVV10": -0.08}}, {"quantity": "reverse barrier", "definition": "The energy of the saddle less that of the path's end.", "eV": {"r²SCAN+rVV10": 0.01, "HSE06-D3(BJ)": 0.02, "rev-vdW-DF2": 0.01, "RPBE": 0.03, "ωB97M-V": 0.04}, "agreement": "The slab's 4 methods with dispersion span 0.03 eV.", "zero_point_term_to_add_eV": {"r²SCAN+rVV10": -0.01}}, {"quantity": "largest rise", "definition": "Each method's own largest rise from one state to a later one, between the reactants and the products, among the states that it calculated. In r²SCAN+rVV10 it's from the adsorbed complex to the products apart.", "eV": {"r²SCAN+rVV10": 1.38, "HSE06-D3(BJ)": 1.36, "rev-vdW-DF2": 1.21, "RPBE": 0.93, "ωB97M-V": 1.34}, "agreement": "The slab's 4 methods with dispersion span 0.17 eV, or 12% of r²SCAN+rVV10's value.", "zero_point_term_to_add_eV": {"r²SCAN+rVV10": -0.13}}, {"quantity": "adsorption energy", "definition": "The energy of the adsorbed complex less that of the reactants apart. It's negative where the gas binds, before it reacts. Only places near the reacting sites were searched.", "eV": {"r²SCAN+rVV10": -1.8, "HSE06-D3(BJ)": -1.83, "rev-vdW-DF2": -1.51, "RPBE": -0.36, "ωB97M-V": -1.83}, "agreement": "The slab's 4 methods with dispersion agree on the sign, and span 0.32 eV, or 18% of r²SCAN+rVV10's value. RPBE, without dispersion, has the same sign as r²SCAN+rVV10.", "zero_point_term_to_add_eV": {"r²SCAN+rVV10": 0.02}}, {"quantity": "reaction energy", "definition": "The energy of the products apart less that of the reactants apart. It's negative where the step releases energy. The surface after was relaxed from this path's end, and may not be in its lowest form.", "eV": {"r²SCAN+rVV10": -0.41, "HSE06-D3(BJ)": -0.47, "rev-vdW-DF2": -0.3, "RPBE": 0.24, "ωB97M-V": -0.49}, "agreement": "The slab's 4 methods with dispersion agree on the sign, and span 0.19 eV, or 46% of r²SCAN+rVV10's value. RPBE, without dispersion, has the opposite sign to r²SCAN+rVV10.", "zero_point_term_to_add_eV": {"r²SCAN+rVV10": -0.11}}, {"quantity": "reaction energy to the lowest product found", "definition": "The same equation's energy, to the lowest product of a separate search over sites and conformers, which a learned potential proposed and DFT relaxed. No path to that product was calculated. This case's series take this value. Its route or site, before it relaxed: at an OH on Al, with the proton of a neighbour, an OH bonded to one Al and one Si, with the protons on and beside the graft free to move. In it O97 is bonded to H115 and Si73; O104 is bonded to Si81 and Al111; O105 is bonded to H108 and Si82; H108 is bonded to O105; O112 is bonded to H113, Al111 and Hf117; H113 is bonded to O112; O114 is bonded to H116, Al111 and Hf117; H115 is bonded to O97; H116 is bonded to O114; Hf117 is bonded to O112, O114, Cl120, Cl121 and Cl118.", "eV": {"r²SCAN+rVV10": -1.0, "HSE06-D3(BJ)": -1.04, "rev-vdW-DF2": -0.86, "RPBE": -0.54, "ωB97M-V": -1.05}, "agreement": "The slab's 4 methods with dispersion agree on the sign, and span 0.19 eV, or 19% of r²SCAN+rVV10's value. RPBE, without dispersion, has the same sign as r²SCAN+rVV10."}, {"quantity": "reaction energy before anything leaves", "definition": "The energy of the path's end less that of the reactants apart.", "eV": {"r²SCAN+rVV10": -0.71, "HSE06-D3(BJ)": -0.73, "rev-vdW-DF2": -0.51, "RPBE": 0.53, "ωB97M-V": -0.81}, "agreement": "The slab's 4 methods with dispersion agree on the sign, and span 0.30 eV, or 42% of r²SCAN+rVV10's value. RPBE, without dispersion, has the opposite sign to r²SCAN+rVV10.", "zero_point_term_to_add_eV": {"r²SCAN+rVV10": -0.07}}, {"quantity": "desorption energy of what leaves", "definition": "The energy of the products apart less that of the path's end. It includes the surface's relaxation afterwards, and no barrier to it was searched for.", "eV": {"r²SCAN+rVV10": 0.3, "HSE06-D3(BJ)": 0.26, "rev-vdW-DF2": 0.21, "RPBE": -0.29, "ωB97M-V": 0.32}, "agreement": "The slab's 4 methods with dispersion agree on the sign, and span 0.11 eV, or 37% of r²SCAN+rVV10's value. RPBE, without dispersion, has the opposite sign to r²SCAN+rVV10.", "zero_point_term_to_add_eV": {"r²SCAN+rVV10": -0.05}}], "rate_constants": {"about": "log₁₀ of rates in s⁻¹ over one saddle at one site, by harmonic transition-state theory. Each takes its method's energies, and r²SCAN+rVV10's quantum vibrations of the atoms that the zero-point terms cover, with those under 50 cm⁻¹ raised to that. The spread is that of the methods with dispersion. It isn't the whole error, since tunnelling, other paths, anharmonic motion and the other atoms' entropy are left out. None is given where a barrier is too low for the theory, or from a molecule that the method binds by under 3kT. They haven't been checked against measurements, and aren't rates of growth or etching.", "tables": [{"of": "From the adsorbed complex over the saddle. The molecule can desorb instead, so this doesn't rank gases by how readily they react. The products lie above this saddle, so the whole step can be far slower.", "rates": [{"celsius": 100, "log10_per_second": {"r²SCAN+rVV10": -0.2, "HSE06-D3(BJ)": -0.5, "rev-vdW-DF2": 0.9, "RPBE": 2.1, "ωB97M-V": 0.2}, "spread_in_decades": 1.4}, {"celsius": 200, "log10_per_second": {"r²SCAN+rVV10": 2.7, "HSE06-D3(BJ)": 2.4, "rev-vdW-DF2": 3.5, "RPBE": 4.5, "ωB97M-V": 3.0}, "spread_in_decades": 1.1}, {"celsius": 300, "log10_per_second": {"r²SCAN+rVV10": 4.6, "HSE06-D3(BJ)": 4.4, "rev-vdW-DF2": 5.3, "RPBE": 6.1, "ωB97M-V": 4.9}, "spread_in_decades": 0.9}, {"celsius": 400, "log10_per_second": {"r²SCAN+rVV10": 5.9, "HSE06-D3(BJ)": 5.7, "rev-vdW-DF2": 6.5, "RPBE": 7.2, "ωB97M-V": 6.1}, "spread_in_decades": 0.8}]}]}, "notes": ["In the search for the lowest product the protons around the graft could move. So its bridging O usually keeps an H, with a neighbouring group having lost one instead, and the graft can gain a further bond to the surface. The equation shows neither."], "states": {"about": "All of these are r²SCAN+rVV10's, unless a key names another method. An atom's number is its place in the cell, and a bonded neighbour is any atom within about 1.3 times the sum of the covalent radii, which at a saddle can be a mere contact. Energies count from the surface before the step, with any arriving gas far away. An imaginary wavenumber is from DFT's curvature along a direction that the optimiser's model gave, so its size is a lower limit. Stiff vibrations are the harmonic ones above 1300 cm⁻¹, of the atoms around the reacting bonds alone. A slab's gap and edges are those of the whole thin slab at its k-points, surface states and underside included, so they aren't the material's own. Where a molecule has no bound empty level, its LUMO is a state of its box. The dipole is the whole cell's, and is positive where its positive end is on top.", "in_order": [{"state": "the surface before the step", "is": "a minimum", "lengths_Å": {"O112–H113": 0.96}, "stiff_vibrations_per_cm": [3911], "bonded_neighbours_Å": {"O112": "H113 0.96, Al111 1.73", "H113": "O112 0.96"}, "bader_charges_e": {"O112": -1.42, "H113": 0.59}, "gap_eV": {"r²SCAN+rVV10": 6.16, "HSE06-D3(BJ)": 7.22}, "band_edges_from_the_vacuum_eV": {"r²SCAN+rVV10": {"highest_filled": -7.54, "lowest_empty": -1.37}, "HSE06-D3(BJ)": {"highest_filled": -8.45, "lowest_empty": -1.24}}, "dipole_e_Å": 0.17}, {"state": "the arriving gas", "is": "a molecule of HfCl₄", "lengths_Å": {"Hf117–Cl119": 2.3}, "bonded_neighbours_Å": {"Hf117": "Cl119 2.30, Cl118 2.30, Cl120 2.30, Cl121 2.30", "Cl119": "Hf117 2.30"}, "bader_charges_e": {"Hf117": 2.39, "Cl119": -0.6}, "homo_lumo_gap_eV": {"r²SCAN+rVV10": 5.88, "HSE06-D3(BJ)": 6.82}}, {"state": "the adsorbed complex", "is": "a minimum off the path, the lowest that was found with the gas whole, which may lie at another site", "energy_eV": -1.8, "lengths_Å": {"Hf117–Cl119": 2.32, "Hf117–O114": 2.23, "Hf117–O97": 2.39}, "stiff_vibrations_per_cm": [3912], "bonded_neighbours_Å": {"O97": "H115 0.98, Si73 1.67, Hf117 2.39", "O114": "H116 0.97, Al111 1.79, Hf117 2.23", "Hf117": "O114 2.23, O97 2.39, Cl119 2.32, Cl120 2.36, Cl118 2.38, Cl121 2.48", "Cl119": "Hf117 2.32"}, "bader_charges_e": {"O97": -1.48, "O114": -1.42, "Hf117": 2.54, "Cl119": -0.61, "sum over the atoms from the gas": -0.02}, "gap_eV": {"r²SCAN+rVV10": 5.24, "HSE06-D3(BJ)": 6.21}, "dipole_e_Å": -0.63, "other_bonds_since_the_reactants": "O97–Hf117 and O114–Hf117 formed"}, {"state": "the path's start", "is": "a minimum", "energy_eV": -1.57, "lengths_Å": {"H113–Cl119": 2.53, "Hf117–O112": 2.27, "O112–H113": 0.97, "Hf117–Cl119": 2.39}, "other_bonds_since_the_reactants": "O105–Hf117 formed"}, {"state": "the saddle", "is": "a saddle", "energy_eV": -0.7, "lengths_Å": {"H113–Cl119": 1.3, "Hf117–O112": 1.95, "O112–H113": 2.0, "Hf117–Cl119": 2.92}, "angles_deg": {"O112–H113–Cl119": 127, "Hf117–Cl119–H113": 70, "H113–O112–Hf117": 89, "Cl119–Hf117–O112": 72}, "imaginary_wavenumber_per_cm": 128, "stiff_vibrations_per_cm": [2708], "bonded_neighbours_Å": {"O112": "Al111 1.71, Hf117 1.95", "H113": "Cl119 1.30", "Hf117": "O112 1.95, O105 2.28, Cl121 2.33, Cl118 2.37, Cl120 2.43, Cl119 2.92", "Cl119": "H113 1.30, Hf117 2.92"}, "bader_charges_e": {"O112": -1.47, "H113": 0.36, "Hf117": 2.55, "Cl119": -0.34}, "gap_eV": {"r²SCAN+rVV10": 5.27, "HSE06-D3(BJ)": 6.27}, "dipole_e_Å": -0.62, "other_bonds_since_the_reactants": "O105–Hf117 formed"}, {"state": "the path's end", "is": "a minimum", "energy_eV": -0.71, "lengths_Å": {"H113–Cl119": 1.29, "Hf117–O112": 1.93, "O112–H113": 2.67, "Hf117–Cl119": 2.9}, "stiff_vibrations_per_cm": [2910], "bonded_neighbours_Å": {"O112": "Al111 1.71, Hf117 1.93", "H113": "Cl119 1.29", "Hf117": "O112 1.93, O105 2.28, Cl121 2.34, Cl118 2.37, Cl120 2.45, Cl119 2.90", "Cl119": "H113 1.29, Hf117 2.90"}, "bader_charges_e": {"O112": -1.46, "H113": 0.33, "Hf117": 2.55, "Cl119": -0.28}, "gap_eV": {"r²SCAN+rVV10": 5.29, "HSE06-D3(BJ)": 6.28}, "dipole_e_Å": -0.59, "other_bonds_since_the_reactants": "O105–Hf117 formed"}, {"state": "the surface after the step", "is": "a minimum", "lengths_Å": {"Hf117–O112": 1.89}, "bonded_neighbours_Å": {"O112": "Al111 1.71, Hf117 1.89", "Hf117": "O112 1.89, O105 2.38, Cl121 2.33, Cl120 2.36, Cl118 2.39"}, "bader_charges_e": {"O112": -1.43, "Hf117": 2.52}, "gap_eV": {"r²SCAN+rVV10": 5.54, "HSE06-D3(BJ)": 6.51}, "band_edges_from_the_vacuum_eV": {"r²SCAN+rVV10": {"highest_filled": -7.98, "lowest_empty": -2.45}, "HSE06-D3(BJ)": {"highest_filled": -8.62, "lowest_empty": -2.11}}, "dipole_e_Å": -0.69, "other_bonds_since_the_reactants": "O105–Hf117 formed"}, {"state": "the leaving gas", "is": "a molecule of HCl", "lengths_Å": {"H113–Cl119": 1.28}, "stiff_vibrations_per_cm": [2969], "bonded_neighbours_Å": {"H113": "Cl119 1.28", "Cl119": "H113 1.28"}, "bader_charges_e": {"H113": 0.29, "Cl119": -0.29}, "homo_lumo_gap_eV": {"r²SCAN+rVV10": 7.77, "HSE06-D3(BJ)": 8.29}}]}, "structures": {"about": "Positions in Å of the reacting groups and the atoms that hold them, with the vacuum along +z. The slab is periodic in its plane, so two bonded atoms may be printed a cell apart. The minima and saddles are r²SCAN+rVV10's.", "the path's start": "O105 1.24 14.44 14.04; Al111 2.83 11.31 14.91; O112 2.69 12.75 15.92; H113 3.54 13.12 16.21; Hf117 1.32 14.50 16.33; Cl118 -0.40 12.81 15.91; Cl119 3.41 15.64 16.05; Cl120 -0.09 16.40 16.09; Cl121 1.37 14.25 18.64", "the saddle": "O105 1.23 14.32 14.02; Al111 2.82 11.39 14.93; O112 2.58 12.80 15.88; H113 4.13 14.05 15.85; Hf117 1.41 14.31 16.29; Cl118 -0.68 13.21 16.32; Cl119 4.08 15.35 15.73; Cl120 0.79 16.61 15.80; Cl121 1.85 14.54 18.57", "the path's end": "O105 1.24 14.32 14.02; Al111 2.82 11.39 14.93; O112 2.55 12.78 15.89; H113 4.68 14.37 16.10; Hf117 1.48 14.34 16.29; Cl118 -0.68 13.37 16.40; Cl119 4.10 15.43 15.66; Cl120 0.95 16.66 15.75; Cl121 1.99 14.62 18.55"}, "notes_on_the_results": {"doubts": ["The prepared surface is metastable. ", "This path's product lies 0.6 eV above the lowest that was found in r²SCAN+rVV10, so the rise to it is this path's alone, and the step's may be far lower."]}, "run_times": ["search for the lowest product with the learned potential PET-MAD and D3(BJ), 4 runs (121 to 125 atoms): 386 to 788 s each on 16 vCPUs (AMD EPYC, Intel Xeon).", "first guesses at the step's saddles with the learned potential PET-MAD and D3(BJ), 4 runs (121 to 125 atoms): 354 to 630 s each on 16 vCPUs (AMD EPYC, Intel Xeon).", "relaxations with a learned potential, and not DFT, 5 runs (116 to 121 atoms): 23 to 54 s each on one shared H100.", "checks of the proposed structures with the learned potential PET-MAD and D3(BJ), 5 runs (121 to 125 atoms): 38 to 482 s each on 8 vCPUs (AMD EPYC, Intel Xeon).", "r²SCAN+rVV10 relaxation in our DFT code, with the learned potential PET-MAD choosing the steps, 25 runs (112 to 121 atoms): 32 to 168 s each on 16 vCPUs (AMD EPYC, Intel Xeon).", "r²SCAN+rVV10 single point in our DFT code, with a search for lower electronic states, 28 runs (112 to 121 atoms): 43 to 207 s each on 16 vCPUs (AMD EPYC, Intel Xeon).", "r²SCAN+rVV10 relaxation of a molecule in our DFT code, with the learned potential PET-MAD choosing the steps, 4 runs (2 to 13 atoms): 12 to 44 s each on 8 vCPUs (AMD EPYC, Intel Xeon).", "r²SCAN+rVV10 single point of a molecule in our DFT code, with a search for lower electronic states, 4 runs (2 to 13 atoms): 15 to 34 s each on 8 vCPUs (AMD EPYC).", "search for the step's paths with the learned potential PET-MAD and D3(BJ) (121 atoms): 5,750 s on 16 vCPUs (AMD EPYC).", "searches for saddles and their ends with a learned potential, and not DFT, 3 runs (121 atoms): 35 to 540 s each on one shared H100.", "turning groups about their bonds, with no energies: 3 s on 4 vCPUs (AMD EPYC).", "r²SCAN+rVV10 search for saddles and their ends in our DFT code, with the learned potential PET-MAD choosing the steps (121 atoms): 1,485 s on 16 vCPUs (AMD EPYC).", "relaxations with the learned potential PET-MAD and D3(BJ), 2 runs (119 atoms): 56 to 129 s each on 16 vCPUs (Intel Xeon).", "rev-vdW-DF2 single point in our DFT code, with a search for lower electronic states, 2 runs (116 to 119 atoms): 57 to 125 s each on 16 vCPUs (AMD EPYC, Intel Xeon).", "RPBE single point in our DFT code, with a search for lower electronic states, 2 runs (116 to 119 atoms): 47 to 92 s each on 16 vCPUs (AMD EPYC, Intel Xeon).", "HSE06-D3(BJ) single point in our DFT code, with a search for lower electronic states (119 atoms): 17 s on one H100.", "ωB97M-V single point in our DFT code, with a search for lower electronic states (119 atoms): 44 s on one H100.", "rev-vdW-DF2 single point of a molecule in our DFT code, with a search for lower electronic states, 2 runs (2 to 5 atoms): 18 to 22 s each on 8 vCPUs (AMD EPYC).", "RPBE single point of a molecule in our DFT code, with a search for lower electronic states, 2 runs (2 to 5 atoms): 8 to 12 s each on 8 vCPUs (AMD EPYC).", "HSE06-D3(BJ) single point of a molecule in our DFT code, with a search for lower electronic states, 2 runs (2 to 5 atoms): 17 to 24 s each on 8 vCPUs (AMD EPYC).", "ωB97M-V single point of a molecule in our DFT code, with a search for lower electronic states, 2 runs (2 to 5 atoms): 42 to 49 s each on 8 vCPUs (AMD EPYC).", "HSE06-D3(BJ) single point in our DFT code, with a search for lower electronic states (116 atoms): 17 s on one H200.", "ωB97M-V single point in our DFT code, with a search for lower electronic states (116 atoms): 31 s on one H200.", "rev-vdW-DF2 single points on 4 structures in our DFT code, with a search for lower electronic states (121 atoms): 220 s on 16 vCPUs (AMD EPYC).", "RPBE single points on 4 structures in our DFT code, with a search for lower electronic states (121 atoms): 161 s on 16 vCPUs (AMD EPYC).", "HSE06-D3(BJ) single points on 4 structures in our DFT code, with a search for lower electronic states (121 atoms): 74 s on one H200.", "ωB97M-V single points on 4 structures in our DFT code, with a search for lower electronic states (121 atoms): 136 s on one H200.", "r²SCAN+rVV10 force constants by finite differences in our DFT code, 5 runs (116 to 121 atoms): 196 to 640 s each on 16 vCPUs (AMD EPYC, Intel Xeon).", "r²SCAN+rVV10 force constants by finite differences in our DFT code, 2 runs (2 to 5 atoms): 39 to 82 s each on 8 vCPUs (AMD EPYC)."]}